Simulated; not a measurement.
{"formula": "Cu2HgSiTe2Se2", "space_group": "C2", "property": "point defect", "of": {"defect": "Te vacancy"}, "method": {"name": "r²SCAN+rVV10 supercell at one k-point, searched from several starting structures in PBEsol, corrected for its size, and set against HSE06's band edges", "program": "VASP 6.6.1, with our DFT code for the band edges and the permittivity, and pydefect 0.10.1 for the correction", "known_error": "Seven anion vacancies' levels were 0.6 eV from measured ones on average; formation energies were 0.5 eV off for Schottky and Frenkel pairs, nearly all in halides, and a like calculation of neutral oxygen vacancies was 0.8 eV off."}, "notes": ["The remaining notes are on the crystal's structure and ground state.", "r²SCAN+rVV10 puts Cu's and Ag's filled d levels too high, so such a compound's gap is typically 0.6 to 1.1 eV too narrow, and can close."], "caution": "Some of these results are doubtful; see the notes after them.", "structure": {"cell": {"a": 12.661, "b": 5.932, "c": 5.909, "beta": 116.7}, "sites": [["Cu", "4c", 0.2499, 0, 0.2774], ["Hg", "2a", 0, 0.507, 0], ["Si", "2b", 0, 0.0332, 0.5], ["Te", "4c", 0.1391, 0.7859, 0.8607], ["Se", "4c", 0.1297, 0.2366, 0.4011]], "relaxed_in": "r²SCAN+rVV10", "starting_structure": "a calculated one from the Open Quantum Materials Database"}, "values": {"host_band_gap_eV": 0.84, "stable_charges": [0, -1], "transition_levels": [{"charges": "0/-1", "above_valence_band_eV": 0.5, "below_conduction_band_eV": 0.34}], "formation_energy_with_fermi_level_at_valence_band_top_eV": {"+2": 1.93, "+1": 2.43, "0": 1.47, "-1": 1.97, "-2": 2.94}, "formation_energy_with_fermi_level_in_mid_gap_eV": 1.47, "growth_for_these_energies": {"favours_the_defect": "most", "chemical_potentials_from_elements_at_0_K_eV": {"Te": -0.14}, "in_equilibrium_with": ["the phases into which the crystal would decompose, in its place", "solid Cu₄Si from our own calculations", "solid Cu₇Te₄ from OQMD", "solid SiSe₂ (structure by analogy)", "solid Cu₅Si₂Se₇ (structure by analogy)"]}, "unpaired_electrons": {"0": 0, "-1": 1}, "capture_of_a_carrier": {"charge_before": -1, "captures": "hole", "zero_phonon_line_eV": 0.5, "relaxation_energy_eV": 0.01, "mean_phonon_energy_meV": null, "huang_rhys_factor": null, "classical_barrier_to_nonradiative_capture_eV": null, "emission_peak_if_radiative_eV": 0.49, "emission_width_at_300_K_eV": 0.05}}, "ground_state": {"method": "r²SCAN+rVV10", "program": "our DFT code", "energy_above_hull_meV_per_atom": 31, "magnetic_order": "none"}, "notes_on_the_results": {"notes": ["Charges from +2 to −2 were calculated, in a supercell of 48 atoms whose images lie 11.0 Å apart. There, at one mean-value k-point, away from Γ, VASP relaxed 16 defect structures with PBEsol, and then, with r²SCAN+rVV10, the best at each charge that the defect held. A relaxation stops, often at its first step in the second functional, once it is predicted to gain under 4 meV more in the first or 8 meV in the second, and that gain is counted. One that runs out of steps may have up to 50 meV left. The size correction (after Kumagai and Oba) uses a static permittivity of 12.4 to 15.8 by axis, from our DFT code's perturbation theory with r²SCAN. That functional gives this crystal a direct gap of only 0.25 eV, so the permittivity is a rough one, from a coarse k-mesh that avoids the points of high symmetry.", "Aligned by the mean electrostatic potential, HSE06's valence-band top lies 0.46 eV below r²SCAN+rVV10's, and its conduction-band bottom 0.15 eV above r²SCAN+rVV10's, whose gap is 0.23 eV with the supercell's settings. These values leave out spin–orbit coupling, which narrows the ground state's gap by 0.06 eV. Unless it is said below, a deep level stays put while those edges move, so its depth changes by that edge's shift.", "No positive state was found to be stable in the gap (though the crossing (+2/0) lies only 0.23 eV inside the valence band).", "At a charge of 0, one Hg atom nearby moves 1.8 Å towards the site, and then has 1 Si at 2.57 Å and 1 Te at 3.01 Å. At a charge of −1, with one unpaired electron and 34% of the atoms' spin on one Si and one Hg, one Hg atom nearby moves 2.7 Å, into the empty site, and then has 1 Si at 2.67 Å and 2 Cu at 2.69 to 2.72 Å.", "At a charge of +2 it or the atoms near it can rearrange, but the best such structure that was found misses being stable by 0.46 eV where it comes nearest: one Si atom nearby moves 1.0 Å away from the site, and then has 2 Se at 2.25 to 2.28 Å, 1 Te at 2.50 Å and 1 Cu at 2.58 Å.", "These energies put the crystal 31 meV per atom above its competing phases of other formulas, so it is taken as level with them, which narrows the chemical potentials' range or fixes them.", "At a charge of −1 the defect can capture a hole from the valence-band top, which frees 0.50 eV. The atoms then move, by 18.5 amu^½ Å in mass-weighted distance, and give 0.01 eV to phonons, so the emission peaks at 0.49 eV. They relax too little within the cell for the phonons' energy to be told from noise, but by a classical estimate the band is 0.05 eV wide at half its height at 300 K. The two states' parabolas cross 6.0 eV up, which is the classical barrier to capture without light. Any error in HSE06's gap passes into these energies. With so little relaxation the barrier can't be told from noise either. In our tests in GaN, this method's emission peaks were 0.15 to 0.9 eV too low.", "At a charge of −1 it has in effect become Hg on Te's site beside a vacancy of Hg. No barrier to that change was calculated, so a plain vacancy may persist, with other levels. Only the nearest neighbours are listed, so longer bonds may be left out."]}, "run_times": {"this_property": ["Our DFT code, r²SCAN single point, 2 runs (8 atoms): 9 s (48 k-points) and 23 s (200 k-points) on 4 vCPUs (AMD EPYC).", "Our DFT code, r²SCAN single point with band energies (8 atoms, 135 k-points, bands at 172 k-points): 20 s on 16 vCPUs (AMD EPYC).", "Our DFT code, r²SCAN single point with band energies (8 atoms, 135 k-points, bands at 5 k-points): 14 s on 4 vCPUs (AMD EPYC).", "Our DFT code, HSE06 single point with band energies, 2 runs (8 atoms, 75 k-points): 95 s (bands at 1 k-point) and 2.4 min (bands at 5 k-points) on 16 vCPUs (AMD EPYC).", "Our DFT code, HSE06 single point (8 atoms, 75 k-points): 59 s on 16 vCPUs (AMD EPYC).", "Our DFT code, r²SCAN single point with band energies (8 atoms, 5×5×5 k-mesh, bands at 4 k-points): 13 s on 4 vCPUs (AMD EPYC 9R45).", "Our DFT code, r²SCAN DFPT permittivity and Born charges with their ground state (8 atoms, 50 k-points): 7.2 min on 4 vCPUs (AMD EPYC 9R45).", "Our DFT code, r²SCAN DFPT Γ-point phonons with their ground state (8 atoms, 50 k-points): 57 min on 4 vCPUs (Intel Xeon 6975P-C).", "pydefect, finite-size charge corrections, 17 runs: 2 to 4 s each on 4 vCPUs (AMD EPYC), summing to 45 s.", "Its runs, timed or not, include those on the perfect crystal, and any on an element, but not those behind its hull of competing phases."]}}